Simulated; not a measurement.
{"formula": "KMn(CN)3", "space_group": "P2_1/c", "property": "magnetic ground state among collinear orders", "method": {"name": "r²SCAN", "program": "dft", "known_error": "On insulators without a U in our tests, it told rightly whether a magnet has a net moment or is an antiferromagnet in 124 of 135, missed measured ordered moments by 0.4 μB on average, and gave an order to 9 of 22 that really have none. Its competing phases and elements may have used one too. Put on one zero, their energies agreed within 0.13 meV per atom in nine of ten, but about one magnetic run in fifty ended in another state."}, "notes": ["The moments are spins alone, and a site's is that within a sphere whose radius is about 0.4 of its atom's shortest bond.", "A label such as Mn1 counts that element's sites, in the structure's order."], "caution": "Some of these results are doubtful; see the notes after them.", "structure": {"cell": {"a": 6.777, "b": 7.376, "c": 11.997, "beta": 123.34}, "sites": [["K", "4e", 0.2178, 0.0769, 0.7447], ["Mn", "2a", 0, 0, 0], ["Mn", "2d", 0.5, 0, 0.5], ["C", "4e", 0.2384, 0.1485, 0.4646], ["C", "4e", 0.3182, 0.7202, 0.9611], ["C", "4e", 0.3836, 0.0179, 0.3137], ["N", "4e", 0.0807, 0.2414, 0.4434], ["N", "4e", 0.205, 0.648, 0.4378], ["N", "4e", 0.3122, 0.032, 0.2002]], "relaxed_in": "r²SCAN", "starting_structure": "a measured one from the Crystallography Open Database"}, "values": {"magnetic_order": "ferrimagnetic", "kind_of_order_is_decided_in_this_method": false, "net_moment_μB_per_formula_unit": 2.0, "magnetisation_T": 0.19, "site_moments_μB": {"Mn1": 4.1, "Mn2": -0.73}, "list_of_orders": [{"order": "the ground state's order (spins opposed in all of the Mn1–Mn2 pairs at 5.03 Å, none of the Mn1–Mn1 pairs at 6.98 Å and none at 7.09 Å)", "energy_meV_per_magnetic_atom": -8.2}, {"order": "spins opposed in half of the Mn1–Mn2 pairs at 5.03 Å, all of the Mn1–Mn1 pairs at 6.98 Å and half at 7.09 Å", "energy_meV_per_magnetic_atom": -6.6}, {"order": "spins opposed in 5/6 of the Mn1–Mn2 pairs at 5.03 Å, none of the Mn1–Mn1 pairs at 6.98 Å and half at 7.09 Å", "energy_meV_per_magnetic_atom": -6.4}, {"order": "parallel spins", "energy_meV_per_magnetic_atom": 0}]}, "ground_state": {"method": "r²SCAN", "program": "dft", "energy_above_hull_meV_per_atom": 138}, "notes_on_the_results": {"notes": ["By their coarse meshes of k-points, the list's energies can be several meV off.", "The magnetic order is undecided, since the lowest states are too close to rank with confidence. One of them has opposed spins and no net moment, and the values are for another. Spins are opposed in all of the Mn1–Mn2 pairs at 5.01 Å and in none of the Mn1–Mn1 pairs at 6.78 Å.", "This is the lowest state found from 19 collinear starts. The list's distances and energies, per Mn, are from rougher runs with fewer k-points, on the structure relaxed from parallel spins. With the two compared states relaxed and with the full k-points, this state lies 40 meV per Mn below parallel spins. The list leaves out further states, from −5.5 up.", "This order ends lower than in the list, after a relaxation that strains the crystal by up to 3.0% and shifts atoms by up to 0.08 Å.", "Calculated moments can open a gap as narrow as this crystal's in one that is really a metal, as r²SCAN's do in TaSe₂, though a real gap may also be wider."]}}